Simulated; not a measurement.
{"property": "capture of carriers at a defect's level", "host": "bixbyite In₂O₃", "formula": "In2O3", "space_group": "Ia-3", "defect": "a vacancy of In", "symbol": "v_In", "level": "(0/-1)", "lies_on": "site 2 of In's 2 kinds (6 O at a mean 2.19 Å in the crystal)", "series": ["Capture at the levels of v_In in bixbyite In₂O₃", "Capture at the (0/-1) level of v_In in bixbyite In₂O₃, alone and with a neighbouring defect", "Capture at the (0/-1) level of defects on a site of In in bixbyite In₂O₃", "Capture at the (0/-1) level of a vacancy on a cation's site, in several hosts"], "method": "Every value is calculated by DFT, and not measured, in our plane-wave PAW DFT code. Each is under its method's name: the screened hybrid HSE06; DD-r²SCAN, which is r²SCAN with a share of 1/ε∞ = 0.232 of unscreened exact exchange; the middle-range hybrid HISS; or plain r²SCAN, whose gap is too narrow. The cell has 160 sites, on r²SCAN's lattice, with one mean-value k-point and smooth cutoffs centred on 510 eV (HSE06 and HISS) and 540 eV (DD-r²SCAN and r²SCAN). Each charge's start came from a search of many sites, shapes and spins in r²SCAN and HSE06, on an earlier build. HSE06 relaxed those starts. To find two states that a downhill path joins, one charge's structure is then given the other charge and relaxed. Each method relaxed both states at those spins, and followed each along the line through the minima, with closed shells kept unpolarised. Lower electronic states were searched for at both minima's structures, and not at the other points. The points take a looser SCF tolerance than the default, which moved a test's energy by under 0.2 meV. Where the carrier leaves its orbital on the defect, the difference of the two curves is extended as a straight line. Levels have Kumagai and Oba's correction (Phys. Rev. B 89, 195205), and count from that method's own band edges. The ions beyond the cell are added, as a second vibration that a point charge displaces, to the relaxation energies, Huang–Rhys factors, light, barriers and cross-sections. Cross-sections follow Alkauskas, Yan and Van de Walle (Phys. Rev. B 90, 075202), on each method's anharmonic curves. All take HSE06's electron–phonon coupling with the bands within 26 meV of the edge, uncorrected for the cell's charge, and a point charge's Sommerfeld factor at HSE06's harmonic mean mass. That analysis is by our own code. There is no spin–orbit coupling, dispersion term, vibrational entropy or narrowing of the gap by vibrations.", "lab_check": {"result": "This kind missed most of the marks that were set before it was compared with measurements. Only its levels passed. The figures are HSE06's, mostly for Si, Ge and GaN, and no gate oxide or silicon nitride was checked.", "levels": "Passed in HSE06 and DD-r²SCAN, and missed in the other two. 55 of 57 were found, and missed by 0.13 eV on average (10% of the gap), and by up to 0.67. DD-r²SCAN's missed by 0.13, HISS's by 0.18 and r²SCAN's by 0.28. Differences within a host missed by 0.14 eV, which is 90% of their mean size, though those over 0.2 eV had the right sign in 93% of pairs. The only three in oxides (Ga₂O₃ and ZnO) were all about 0.4 eV too shallow (34 to 71% of their depth). HSE06's gaps of GaN and AlN are 8% too narrow, and the other hybrids' 5 to 16% too wide. Oxides' gaps may be further off.", "relaxation_energies": "Missed. 20 were too large by 0.17 eV on average (53% of the measured mean), as an offset and not a factor, and the other hybrids' were larger still. In GaN about 0.07 eV of that comes from how the measured ones are defined. Changes within a host were good to 28%, and those over 0.1 eV had the right sign in 96% of pairs. Ten phonon energies were 37% too low, largely as they leave out the ions beyond the cell.", "light": "Missed. All 16 energies were too low, by 0.45 eV on average (17%; DD-r²SCAN's missed by 12% and HISS's by 11%) and by up to 1.3 in ZnO, though changes over 0.2 eV within a host all had the right sign. Ten widths in GaN were within 11% on average, but their order was unreliable.", "cross_sections": "Missed badly. 30 of 44 got a value. The 16 that release under three times their relaxation energy were off by a median factor of 10, and by up to 10⁵. The other 14 were off by a median factor of about 6,000, and by up to 10¹⁰ or more, nearly all too low, as were all 7 at attractive centres.", "barriers": "Missed. The cross-sections' own had a value for only 11, which missed by 0.02 eV on average, or as much as their size. Of the 16 classical barriers on the curves, 8 were under 0.1 eV, and the rest were 0.12 to 2.3 eV. So a high barrier or a small cross-section here doesn't show that the real capture is slow."}, "known_error": "A random sample, of 69 levels of 25 defects, was repeated in HSE06 in a cell about twice as large, at one k-point. In gaps over 2 eV the levels moved by 0.3% of the gap on average, the relaxation energies by 1.5% of their mean and the barriers by 5% of theirs. In narrower gaps those were 1.3%, 7% and 27%, the last mostly in a few cases. Cross-sections typically moved under twofold, but at worst by over 10⁵ (in Ge). By the later, fuller set of those repeats, about one in nine distances between the minima, and one in seven Huang–Rhys factors, moved by 10% or more. Searching 26 crossings in all coordinates changed their barriers by about 20% of their mean, and lowered 5 by over 0.1 eV. In a small cell, VASP's HSE06 repeated 172 sums of the two relaxation energies to 0.3% of their mean in the wider gaps, and to 0.5% in the narrower. In one more it ended in another electronic state, and was 55% higher. A barrier that rests on an extended curve is rough. Searching 61 defects again, with three times the random moves, found a lower state at 7 of their 183 stable charges (4%).", "definitions": "Q is the mass-weighted distance along the straight line from the higher charge's minimum (x = 0) to the lower's (x = 1). A charge's relaxation energy is its energy at the other's structure above its own minimum. Its phonon energy is from the cell's curvature along Q about that minimum, and its Huang–Rhys factor counts the phonons in its relaxation. A barrier on the curves is the least classical energy at which the two states meet, with the carrier at its band's edge. Tunnelling or a crossing off the line can make a real activation energy far lower, and a repulsive centre's field adds to it. Marcus's is (released − λ)²/4λ, for the mean relaxation energy λ, where the two are within twofold. A capture is inverted if it releases more than the final charge's relaxation energy. Light's energies are vertical ones, between the level and that band's edge. They're given where they lie in the gap and both charges keep the carrier on the defect, and don't show that it glows. A width is at half height, for a Gaussian. It takes one vibration along the line for all those in the cell, and so is narrower than they would give wherever soft and stiff ones both take part. A cross-section is for direct capture by many phonons alone, into one final structure, and is the coefficient over √(3kT/m), with the density-of-states mass. It leaves out capture through excited or hydrogen-like states, other vibrations, Auger capture and light, so a real one can be far larger. The carrier is taken to be in its band, though many oxides trap holes by themselves. A host's atom between the sites, with an empty site beside it, has sometimes just swung aside by about 1 Å, with its bonds whole. A small v is a vacancy.", "notes_with_values_in_HSE06_unless_they_name_another_method": ["In this host HSE06 traps a hole with no defect, about 0.12 eV from its band's edge. So a defect binds one only by as much as its level is deeper than that.", "Some of these results are doubtful; see the notes after them."], "band_gap_eV": {"HSE06": 2.6, "DD-r²SCAN": 3.52, "HISS": 3.55, "r²SCAN": 1.67}, "level_above_valence_band_eV": {"HSE06": 2.13, "DD-r²SCAN": 2.59, "HISS": 2.62, "r²SCAN": 1.31}, "distance_between_the_minima_u½Å": {"HSE06": 3.46, "DD-r²SCAN": 3.42, "HISS": 3.45, "r²SCAN": 3.36}, "longest_move_of_an_atom_Å": {"HSE06": 0.13, "DD-r²SCAN": 0.13, "HISS": 0.13, "r²SCAN": 0.12}, "part_of_each_relaxation_energy_from_ions_beyond_the_cell_eV": 0.22, "states": [{"charge": 0, "net_spin_μB": 1, "structure_in_HSE06": "A 6-fold site of In is empty. Of the host's other atoms, these have drawn together: O–O from 2.96 to 1.30 Å. Of the host's other atoms, these have drawn apart: In–O from 2.23 to 3.16 Å and O–In from 2.23 to 3.16 Å.", "relaxation_energy_eV": {"HSE06": 1.41, "DD-r²SCAN": 1.5, "HISS": 1.6, "r²SCAN": 0.95}, "phonon_energy_meV": {"HSE06": 31, "DD-r²SCAN": 32, "HISS": 33, "r²SCAN": 29}, "Huang_Rhys_factor": {"HSE06": 41.0, "DD-r²SCAN": 43.0, "HISS": 45.0, "r²SCAN": 28.0}}, {"charge": -1, "net_spin_μB": 0, "structure_in_HSE06": "A 6-fold site of In is empty. Of the host's other atoms, these have drawn together: O–O from 2.96 to 1.46 Å. Of the host's other atoms, these have drawn apart: In–O from 2.23 to 3.10 Å and O–In from 2.23 to 3.10 Å.", "relaxation_energy_eV": {"HSE06": 1.46, "DD-r²SCAN": 1.55, "HISS": 1.62, "r²SCAN": 1.21}, "phonon_energy_meV": {"HSE06": 30, "DD-r²SCAN": 31, "HISS": 32, "r²SCAN": 29}, "Huang_Rhys_factor": {"HSE06": 45.0, "DD-r²SCAN": 46.0, "HISS": 47.0, "r²SCAN": 38.0}}], "electron_capture": {"reaction": "v_In(0) + e⁻ → v_In(-1)", "centre": "neutral", "energy_released_eV": {"HSE06": 0.47, "DD-r²SCAN": 0.93, "HISS": 0.93, "r²SCAN": 0.35}, "barrier_on_the_curves_eV": {"DD-r²SCAN": 0.06, "HISS": 0.08}, "Marcus's_barrier_eV": {"HSE06": 0.16, "DD-r²SCAN": 0.06, "HISS": 0.07, "r²SCAN": 0.12}, "absorbed_light_that_frees_the_carrier_eV": {"HSE06": 1.88, "DD-r²SCAN": 2.43, "HISS": 2.53, "r²SCAN": 1.3}, "doubts_on_the_cross_section": "The coupling along the line is very weak, as it is where symmetry forbids it, so other vibrations, or a band just past the edge, may carry the capture.", "direct_multiphonon_cross_section_at_300_K_cm²": {"HSE06": 1.3e-22, "DD-r²SCAN": 9.8e-21, "HISS": 6.1e-21, "r²SCAN": 1.5e-22}, "its_range_among_the_hybrids_in_decades": 1.9, "in_HSE06": {"coupling_eV_per_u½Å": 0.0001, "coupling_taken_at": "v_In(-1)", "Sommerfeld_factor_at_300_K": 1.0, "coefficient_at_300_K_cm³_per_s": 3.2e-15, "cross_section_cm²": {"150 K": 4.1e-24, "450 K": 5.6e-22}, "its_activation_energy_near_300_K_eV": 0.11}}, "hole_capture": {"reaction": "v_In(-1) + h⁺ → v_In(0)", "centre": "attractive", "energy_released_eV": {"HSE06": 2.13, "DD-r²SCAN": 2.59, "HISS": 2.62, "r²SCAN": 1.31}, "barrier_rests_on_an_extended_curve_in": "HSE06, DD-r²SCAN and r²SCAN", "barrier_on_the_curves_eV": {"r²SCAN": 0.08}, "Marcus's_barrier_eV": {"HSE06": 0.08, "DD-r²SCAN": 0.19, "HISS": 0.16, "r²SCAN": 0.01}, "emitted_light_eV": {"HSE06": 0.73, "DD-r²SCAN": 1.09, "HISS": 1.01, "r²SCAN": 0.37}, "its_width_at_0_K_eV": {"HSE06": 0.48, "DD-r²SCAN": 0.51, "HISS": 0.55}, "doubts_on_the_cross_section": "In r²SCAN the curves cross close to the minimum at which the coupling was taken, where a coupling that is linear in the move vanishes, so the cross-section may be off tenfold or more, mostly by being too small. An attractive centre often captures much faster through its hydrogen-like states.", "direct_multiphonon_cross_section_at_300_K_cm²": {"HSE06": 1.3e-15, "DD-r²SCAN": 6.9e-17, "HISS": 1.8e-16, "r²SCAN": 4e-15}, "its_range_among_the_hybrids_in_decades": 1.3, "in_HSE06": {"coupling_eV_per_u½Å": 0.019, "coupling_taken_at": "v_In(-1)", "Sommerfeld_factor_at_300_K": 33.0, "coefficient_at_300_K_cm³_per_s": 6.7e-09, "cross_section_cm²": {"150 K": 7.1e-16, "450 K": 2e-15}, "its_activation_energy_near_300_K_eV": 0.03}}, "agreement_between_methods": {"the_level_lies": {"in the gap's upper half": "HSE06, DD-r²SCAN, HISS and r²SCAN"}, "the_lower_barrier_on_the_curves_is": {"the hole's": "HSE06 and r²SCAN", "the electron's": "DD-r²SCAN and HISS"}, "the_electron's_capture_is": {"not inverted": "HSE06, DD-r²SCAN, HISS and r²SCAN"}, "the_hole's_capture_is": {"inverted": "HSE06, DD-r²SCAN, HISS and r²SCAN"}, "range_of_λ_among_the_hybrids_as_percent_of_its_mean": 12}, "atoms_in_HSE06": {"orbital_that_takes_the_carrier": "By Löwdin's projections at x = 0.5 and one k-point, which can make like atoms differ, it has 43% on O2 (mostly p) and 43% on O1 (mostly p), and 1% on the half of the atoms that is furthest from the defect.", "bonds_and_near_distances_that_change_most_Å_from_0_to_-1": ["O1–In4 2.510 → 2.305", "In3–O2 2.510 → 2.305", "In2–O1 2.470 → 2.266", "O2–In1 2.470 → 2.266", "O4–O2 4.025 → 4.205", "O3–O1 4.024 → 4.205", "O1–O2 1.298 → 1.463", "O2–O6 3.660 → 3.789", "In3–O7 2.153 → 2.219"], "shortest_distances_between_a_vacancy's_neighbours_Å": ["O–O 1.30 → 1.46 (2.96 in the perfect crystal)", "O–O 3.08 → 3.11 (2.83 in the perfect crystal)", "O–O 3.08 → 3.11 (2.83 in the perfect crystal)", "O–O 3.10 → 3.13 (2.81 in the perfect crystal)", "O–O 3.10 → 3.13 (2.81 in the perfect crystal)", "O–O 3.31 → 3.42 (2.81 in the perfect crystal)"], "columns": "atom | place at x = 0, in Å from the defect's middle | move to x = 1, in Å | moments at x = 0 and 1, in μB | Bader charges likewise", "nearest_atoms": ["O1 | 1.78 -0.44 0.48 | 0.09 -0.05 0.07 | 0.47 0.00 | -0.40 -0.71", "O2 | 1.78 0.44 -0.48 | 0.09 0.05 -0.07 | 0.47 0.00 | -0.40 -0.71", "O3 | -1.22 1.55 -1.32 | -0.07 0.01 -0.01 | 0.01 0.00 | -1.28 -1.28", "O4 | -1.22 -1.55 1.32 | -0.07 -0.01 0.01 | 0.01 0.00 | -1.28 -1.28", "O5 | -0.92 -1.48 -1.76 | -0.04 -0.01 -0.01 | 0.00 0.00 | -1.28 -1.28", "O6 | -0.92 1.48 1.76 | -0.04 0.01 0.01 | 0.00 0.00 | -1.28 -1.28", "In1 | 2.95 -0.07 -2.59 | -0.04 -0.01 0.12 | 0.00 0.00 | 1.96 1.97", "In2 | 2.95 0.07 2.59 | -0.04 0.01 -0.12 | 0.00 0.00 | 1.96 1.97", "In3 | 2.98 2.63 -0.24 | -0.05 -0.12 -0.03 | 0.00 0.00 | 1.96 1.96", "In4 | 2.98 -2.63 0.24 | -0.05 0.12 0.03 | 0.00 0.00 | 1.96 1.96", "O7 | 4.25 4.13 -1.12 | -0.02 -0.03 0.01 | 0.00 0.00 | -1.31 -1.31"]}, "curves_in_HSE06": {"columns": "x | Q in u½Å | the cell's energy in eV above its own minimum, of v_In(0) | of v_In(-1). Brackets mark a point that the curve leaves out, as one charge's electrons are changing their state there or before it, and a dash one that wasn't obtained.", "points": ["-1.25 | -4.32 | 2.535 | –", "-0.95 | -3.27 | 1.424 | (3.568)", "-0.64 | -2.22 | 0.620 | (2.752)", "-0.33 | -1.13 | 0.154 | (1.997)", "0.00 | 0.00 | 0.000 | 1.241", "0.25 | 0.87 | 0.082 | 0.709", "0.50 | 1.73 | 0.319 | 0.317", "0.75 | 2.60 | 0.695 | 0.080", "1.00 | 3.46 | 1.184 | 0.000", "1.33 | 4.61 | (1.798) | 0.145", "1.68 | 5.80 | – | 0.610", "2.01 | 6.97 | – | 1.413", "2.36 | 8.15 | – | 2.616"]}, "host_crystal": {"primitive_cell_Å": ["5.0785 5.0785 5.0785", "5.0785 -5.0785 -5.0785", "-5.0785 5.0785 -5.0785"], "supercell_matrix": [[-1, 1, 0], [-1, -1, -2], [-1, -2, -1]], "nearest_image_Å": 14.4, "means_over_directions_in_r²SCAN": {"optical_permittivity": 4.31, "static_permittivity": 10.5, "mean_longitudinal_optical_phonon_meV": 70}, "masses_of_one_band_and_valley_in_HSE06": {"electron": {"density_of_states": 0.22, "harmonic_mean": 0.22}, "hole": {"density_of_states": 5.0, "harmonic_mean": 4.4}}}, "notes_on_the_results": {"notes_with_values_in_HSE06_unless_they_name_another_method": ["v_In(-1) is never the lowest charge (a negative U), by at least 0.05 eV: 0 and -3 are equal at 2.08 eV from the valence band's edge, though their lowest states and its own aren't all on one kind of site.", "At the other charge's structure v_In(-1) has a lower electronic state than the one whose values are given: by 0.08 eV in HSE06 (net spin 0 μB) and 0.07 eV in r²SCAN (net spin 0.1 μB)."]}, "run_times": ["HSE06 relaxation and search for lower electronic states in our DFT code, 3 runs (159 atoms): 21 to 35 s each on one H200.", "HSE06 in our DFT code: both charges' relaxations, the points of both curves, and the searches for lower electronic states (159 atoms): 217 s on one H200.", "HSE06 relaxation of the perfect supercell, and band edges in the primitive cell, in our DFT code (160 atoms): 18 s on one H200.", "HSE06 electron–phonon couplings with the band edges in our DFT code (159 atoms): 236 s on one H200.", "DD-r²SCAN in our DFT code: both charges' relaxations, the points of both curves, and the searches for lower electronic states (159 atoms): 244 s on one H200.", "DD-r²SCAN relaxation of the perfect supercell, and band edges in the primitive cell, in our DFT code (160 atoms): 17 s on one H100.", "HISS in our DFT code: both charges' relaxations, the points of both curves, and the searches for lower electronic states (159 atoms): 240 s on one H200.", "HISS relaxation of the perfect supercell, and band edges in the primitive cell, in our DFT code (160 atoms): 38 s on one H200.", "r²SCAN in our DFT code: both charges' relaxations, the points of both curves, and the searches for lower electronic states (159 atoms): 852 s on 32 vCPUs (AMD EPYC).", "r²SCAN relaxation of the perfect supercell, and band edges in the primitive cell, in our DFT code (160 atoms): 28 s on 32 vCPUs (AMD EPYC)."]}